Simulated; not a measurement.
{"formula": "Cs2Pt", "space_group": "P6_3/mmc", "property": "band gap", "method": {"name": "HSE06, without phonons or spin–orbit coupling, but for the values that name the coupling", "program": "dft", "known_error": "In our tests on nine compounds of Pd, Pt or Ir without moments, none an oxide, fluoride or chloride, HSE06 missed the measured gap by 0.3 eV on average, either way."}, "notes": ["HSE06's band edges were sought on its k-mesh, at points where the ground state's bands lie at or near their edges, and where its own levels pointed to a narrower gap. So a place that symmetry doesn't fix is usually taken from those bands, and is only rough.", "The change that spin–orbit coupling makes to the gap is from HSE06 made self-consistent with it.", "Coordinates of k are in the reciprocal axes of the conventional cell.", "The remaining notes are on the crystal's structure and ground state.", "A real form can lie above another if it is made at high pressure or temperature. DFT can also misrank two forms, as r²SCAN puts rutile above anatase, and hcp Co above bcc."], "structure": {"cell": {"a": 5.776, "c": 7.898}, "sites": [["Cs", "2a", 0, 0, 0], ["Cs", "2c", "1/3", "2/3", 0.25], ["Pt", "2d", "1/3", "2/3", 0.75]], "relaxed_in": "r²SCAN", "starting_structure": "a calculated one from the Materials Project"}, "values": {"band_gap_eV": 2.57, "gap_type": "indirect, but nearly direct", "valence_top_at": "near k = (0.25, 0, 0.33)", "conduction_bottom_at": "near k = (0.26, 0.03, 0.43)", "least_direct_gap_eV": 2.59, "least_direct_gap_at": "near k = (0.26, 0.03, 0.43)", "band_gap_with_spin_orbit_eV": 2.18, "gap_type_with_spin_orbit": "indirect", "least_direct_gap_with_spin_orbit_eV": 2.23}, "ground_state": {"method": "r²SCAN", "program": "dft", "energy_above_hull_meV_per_atom": 66, "band_gap_eV": 2.04, "band_gap_with_spin_orbit_eV": 1.58, "magnetic_order": "none"}, "notes_on_the_results": {"notes": ["At their nearest, the two edges' k-points lie 0.09 Å⁻¹ apart.", "The remaining notes are on the crystal's structure and ground state.", "Another structure of this formula, one from our own calculations in space group Pnma, lies 35 meV per atom below the crystal."]}, "run_times": {"this_property": ["HSE06 single point with band energies, 2 runs (6 atoms): 12 s (3×3×3 k-mesh, bands at 3 k-points) and 17 s (48 k-points, bands at 8 k-points) on 16 vCPUs (AMD EPYC).", "HSE06+SOC single point with band energies (6 atoms, 3×3×3 k-mesh, bands at 3 k-points): 72 s on 16 vCPUs (AMD EPYC).", "Together these used 27 vCPU-minutes."]}}